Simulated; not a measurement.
{"formula": "K4La3BiS8", "space_group": "R-3m", "property": "spin–orbit splittings at the band edges", "method": {"name": "r²SCAN with spin–orbit coupling", "program": "dft", "known_error": "In our tests on 11 semiconductors with no atom heavier than tellurium, r²SCAN's split-off energies were typically 5% under the measured ones (in Carrier and Wei, arXiv:cond-mat/0403409), while its gaps are usually too narrow, and its spin splittings have had only one test against measurement (Sakano et al., arXiv:1205.3005)."}, "notes": ["The bands, and so the gap, were made self-consistent with spin–orbit coupling, with no atom moved.", "The crystal has an inversion, which with time reversal keeps every level twofold, so no band's spins are split.", "Coordinates of k are in the reciprocal axes of the conventional cell.", "The remaining notes are on the crystal's structure and ground state.", "Without spin–orbit coupling, the gap in r²SCAN+rVV10 of a compound of Pb, Bi or Po can be far wider than the real one, as it is in PbTe and Bi₂Te₃.", "With spin–orbit coupling a gap in r²SCAN+rVV10 is usually too narrow, so it needn't be nearer the real one than the gap without."], "structure": {"cell": {"a": 8.464, "c": 21.81}, "sites": [["K", "3a", 0, 0, 0], ["K", "9e", 0.5, 0, 0], ["La", "9d", 0.5, 0, 0.5], ["Bi", "3b", 0, 0, 0.5], ["S", "6c", 0, 0, 0.2376], ["S", "18h", 0.1646, 0.8354, 0.5709]], "relaxed_in": "r²SCAN+rVV10", "starting_structure": "a calculated one from the Alexandria database"}, "values": {"r²SCAN_gap_without_the_coupling_eV": 2.95, "r²SCAN_gap_with_the_coupling_eV": 2.55, "valence_top_at": "near k = (0.32, 0.32, 0.13)", "conduction_bottom_at": "zone-boundary point k = (0, 0, 1.5)", "valence_spin_splitting_meV": 0, "valence_spin_splitting_coefficient_α_eV_Å": 0, "conduction_spin_splitting_meV": 0, "conduction_spin_splitting_coefficient_α_eV_Å": 0}, "ground_state": {"method": "r²SCAN+rVV10", "program": "dft", "energy_above_hull_meV_per_atom": 0, "magnetic_order": "none"}, "notes_on_the_results": {"notes": ["Without the coupling, neither edge is a threefold level that lies clear of the other bands, so no split-off energy is given."]}, "run_times": {"this_property": ["r²SCAN single point, 2 runs (16 atoms): 11 s (3×3×3 k-mesh) and 30 s (108 k-points) on 4 vCPUs (Intel Xeon).", "r²SCAN single point with band energies, 2 runs (16 atoms, 3×3×3 k-mesh): 5 s (bands at 36 k-points) and 14 s (bands at 35 k-points) on 16 vCPUs.", "r²SCAN single point with band energies (16 atoms, 3×3×3 k-mesh, bands at 15 k-points): 20 s on 4 vCPUs (Intel Xeon).", "r²SCAN+SOC single point with band energies (16 atoms, 3×3×3 k-mesh, with a search for the band edges over many further k-points): 21 s on 16 vCPUs (Intel Xeon).", "Together these used 15 vCPU-minutes."]}}